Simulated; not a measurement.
{"formula": "Ag2O", "space_group": "Pn-3m", "property": "point defect", "of": {"defect": "interstitial Li"}, "method": {"name": "HSE06 supercell at one k-point, with the atoms held where r²SCAN left them after a search in PBEsol, and corrected for its size", "program": "VASP 6.6.1, with our DFT code for the band gap and the permittivities, and pydefect 0.10.1 for the correction", "known_error": "This sort of defect wasn't checked systematically, but donors' levels deeper than 0.1 eV were 0.3 eV from measured ones on average, and anion vacancies' 0.5 eV."}, "notes": ["Only the nearest neighbours are listed, so longer bonds may be left out.", "The remaining notes are on the crystal's structure and ground state.", "r²SCAN puts Cu's and Ag's filled d levels too high, so such a compound's gap is typically 0.8 to 1.5 eV too narrow, and can close."], "caution": "Some of these results are doubtful; see the notes after them.", "values": {"host_band_gap_eV": 1.14, "stable_charges": [1, 0], "transition_levels": [{"charges": "+1/0", "above_valence_band_eV": null, "below_conduction_band_eV": null}]}, "structure": {"origin_choice": 2, "cell": {"a": 4.757}, "sites": [["Ag", "4b", 0, 0, 0], ["O", "2a", 0.25, 0.25, 0.25]], "relaxed_in": "r²SCAN", "starting_structure": "a measured one from the Crystallography Open Database"}, "ground_state": {"method": "r²SCAN", "program": "our DFT code", "energy_above_hull_meV_per_atom": 0, "magnetic_order": "none"}, "notes_on_the_results": {"notes": ["Charges from +1 to −1 were calculated, in a supercell of 48 atoms whose images lie 9.5 Å apart. There, at one mean-value k-point, away from Γ, VASP relaxed seven defect structures with PBEsol, and then, with r²SCAN, the best at each charge that the defect held. A relaxation stops, often at its first step in the second functional, once it is predicted to gain under 4 meV more in the first or 8 meV in the second, and that gain is counted. One that runs out of steps may have up to 50 meV left. The size correction (after Kumagai and Oba) uses a static permittivity of 6.9, from our DFT code's perturbation theory with r²SCAN. That functional gives this crystal a direct gap of only 0.24 eV, so the permittivity is a rough one, from a coarse k-mesh that avoids the points of high symmetry.", "VASP then ran HSE06 on three of the defect's structures and on the perfect cell, with the atoms held. Those are the states that were stable in r²SCAN or might become so, and the hybrid hasn't tested any other charge. The valence-band top is the perfect cell's highest level, moved by r²SCAN's step from its k-point to the true top, and the gap of 1.1 eV is HSE06's by our DFT code.", "A carrier is widely spread in the hybrid. In so small a cell its exchange with itself and the size correction then make its level too deep, so that isn't settled.", "As the Fermi level rises through the gap, the defect's charge goes from +1 to 0. (+1/0) isn't settled, and came out 0.93 eV above the valence-band top and 0.21 eV below the conduction-band bottom. No negative state was found to be stable in the gap.", "Counting from the valence-band top, the study from r²SCAN's energies, in the same gap, has (+1/0) shallow, about 0.15 eV from the conduction-band bottom by a hydrogen-like model.", "At a charge of +1, it has 2 O at 1.85 Å, and 4 Ag atoms have moved 0.8 Å away from it. At a charge of 0, with one unpaired electron, it has 2 O at 1.84 Å.", "At a charge of 0 a carrier has a wide orbital, which in so small a cell gains up to 0.15 eV too much by exchange with itself, so it may be bound that much less."]}, "run_times": {"this_property": ["Our DFT code, r²SCAN single point (6 atoms, 5×5×5 k-mesh): 7 s on 4 vCPUs (Intel Xeon).", "Our DFT code, HSE06 single point (6 atoms, 128 k-points): 10 s on 16 vCPUs (AMD EPYC).", "Our DFT code, r²SCAN single point with band energies (6 atoms, 256 k-points, bands at 4 k-points): 9 s on 4 vCPUs (Intel Xeon).", "Our DFT code, r²SCAN DFPT permittivity and Born charges with their ground state (6 atoms, 5×5×5 k-mesh): 2.3 min on 4 vCPUs (Intel Xeon).", "Our DFT code, r²SCAN DFPT Γ-point phonons with their ground state (6 atoms, 5×5×5 k-mesh): 10 min on 4 vCPUs (Intel Xeon).", "pydefect, finite-size charge corrections, 8 runs: 2 to 3 s each on 4 vCPUs (Intel Xeon), summing to 17 s.", "Its runs, timed or not, include those on the perfect crystal, and the semilocal search for the defect's structures."]}}